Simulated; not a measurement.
{"subject": "GaN with Ge on 1.39% of the Ga sites (6.1×10²⁰ cm⁻³)", "series": ["Dopants on 1.39% of the Ga sites of GaN (6.1×10²⁰ cm⁻³)", "Ge on Ga in GaN"], "host": {"name": "GaN", "space_group": "P6_3mc", "conventional_vectors_ang": {"a": [1.592, 2.757, 0.0], "b": [1.592, -2.757, 0.0], "c": [0.0, 0.0, -5.184]}, "about": "Its lattice was relaxed beforehand in our DFT code, with r²SCAN.", "conduction_edge_at": "Γ", "valence_edge_at": "Γ"}, "cell": {"about": "One neutral dopant in a periodic cell with the undoped lattice, so the dopants form an ordered array, all of them substitutional, with no pairs, clusters or compensating defects. It doesn't show whether so much can be dissolved, or how much of it would be active in a real sample. In particular, one neutral dopant can't form a negative DX centre by taking another's electron.", "formula": "Ga71N72Ge", "nearest_dopants_apart_ang": 11.0, "vectors_ang": [[0.0, 11.029, 0.0], [-9.552, 5.515, 0.0], [0.0, 0.0, 15.553]]}, "structure": {"method": "r²SCAN in VASP 6.6.1 (our patched build), on a k-mesh of 3×3×3, through Γ, with our own optimiser. PBEsol first relaxed 6 starts with no symmetry in a cell of 72 atoms: the dopant on its site, with its neighbours moved out or in, with a bond broken in either of two ways, and shaken. r²SCAN then relaxed the lowest few there, each with the symmetry that it nearly had, and the best once more with no symmetry and a bond stretched. The lowest, and up to three others that might be lower at this concentration, were then relaxed in this cell. A form with less symmetry is taken only if it's lower by about 0.03 eV. In r²SCAN, a dopant whose valence differs from the replaced atom's began with a moment, and unless one is given lost it, or was lower without it. A hybrid's own relaxation, which wasn't run, might trap a carrier that this leaves free.", "site": "Ga site, beside 4 N", "point_group": "3m", "keeps_the_site's_symmetry": true, "dopant's_move_ang": 0.0, "bonds_ang": ["N 1.885", "N 1.885", "N 1.885", "N 1.891"], "the_replaced_atom's_bonds_ang": ["N 1.946", "N 1.946", "N 1.946", "N 1.954"], "atoms_near_the_dopant_ang": ["Ge 0.000 0.000 0.000", "N 0.000 1.779 -0.621", "N -1.541 -0.890 -0.621", "N 1.541 -0.890 -0.621", "N 0.000 0.000 1.891", "Ga 0.000 1.858 2.594", "Ga -1.610 -0.929 2.594", "Ga 1.609 -0.929 2.594", "Ga 0.000 1.834 -2.616", "Ga -1.589 -0.917 -2.616", "Ga 1.589 -0.917 -2.616", "Ga -1.611 2.761 0.009", "Ga 3.197 0.015 0.009", "Ga 1.611 2.761 0.009", "Ga -1.586 -2.776 0.009", "Ga -3.197 0.015 0.009", "Ga 1.586 -2.776 0.009", "N 0.000 0.000 -3.237", "N -1.593 2.757 1.953", "N 3.186 1.840 -0.641", "N 3.184 0.002 1.953", "N 1.593 2.757 1.953", "N 0.000 -3.679 -0.641", "N -1.591 -2.758 1.953", "N -3.186 1.840 -0.641", "N -3.184 0.002 1.953", "N 1.591 -2.758 1.953"]}, "lattice_strain": {"method": "r²SCAN in VASP 6.6.1 (our patched build): the doped cell's stress, less the undoped cell's and corrected for the plane waves' cutoff and the forces left on its atoms, over the host's stiffness. This is the strain that would free the cell, to first order, averaged over the dopant's orientations. It includes the free carriers' own effect. The bands below are at the undoped lattice, and the gap's further change is the undoped host's under this strain, in r²SCAN.", "known_error": "Against measured lattices, for 17 dopants in Si, Ge, diamond, GaAs, GaSb and two oxides, the median error in the strain over the dopants' density was 0.25 Å³, or 9%, with every sign right, which passed our check. In those oxides, Nb's in SrTiO₃ was 1% too large, and Sn's in In₂O₃ 37% too small. It has no layered host.", "mean_linear_strain_percent": 0.088, "by_axis_percent": {"across c": 0.06, "along c": 0.145}, "linear_strain_over_the_dopants'_density_ang3": 1.45, "gap's_further_change_eV": -0.021}, "bands": {"method": "Each method is a self-consistent run in VASP 6.6.1 (our patched build) on the structure above, with a Gaussian smearing of 0.08 eV and no spin–orbit coupling. Our own script unfolds its orbitals by projecting them on the host's Bloch states. A doped cell's band edge is where most of the weight of the host's edge state has gone, so the dopant's own states may lie in the gap beyond it. Where the dopant splits degenerate states, an edge or valley is the mean of those that fold onto one k-point of the cell. Changes are from the same cell with no dopant, and an edge's own shift is against the mean potential at the cores of the host's atoms beyond the dopant's neighbours. A share on an atom is that of the weight within all the atoms' spheres. Carriers count as free where over half of their orbital (or 35%, if that gives a whole number of them) lies on the host's few states nearest the edge, or nearly all on its nearest dozen, and the edge itself holds some. Two filled orbitals that share one such state evenly count as one. The plane waves reach 430 eV, with the PAW files Ga_d_GW, Ge_d_GW and N_GW. The undoped host's Fermi surface for that many carriers comes from fine k-meshes of its primitive cell, in the same method, at 0 K, and gives the rigid bands' values. The unfolded band's shift and slope at one pair of k-points then give the values with the dopant, and those with the same carriers in a uniform background in its place. Those points lie away from the array's Bragg planes, on HSE06's surface for the nearest of 0.5, 1, 2 or 3 carriers in the cell. An ordered array also slows an orbital just by mixing in the host's states that it folds nearby, as a random alloy wouldn't. So the slope is divided by that which the same mixture of up to 14 of the nearest would have in the rigid bands. The Fermi level and the edges keep the array's repulsion between those states, except among nearly level ones, whose mean is taken. The optical mass is ne²/ε₀ωp², with ωp unscreened, so a measured plasma edge lies lower by about √ε∞. It has no enhancement by phonons. None of these functionals has the carriers' dynamical screening, which narrows a real doped crystal's gap, and only the hybrid has part of their exchange. The absorption edge is the lowest vertical transition that the carriers don't block, whether or not it's allowed, with no excitons or band tails. The band that holds no carriers is taken to shift as its edge does. The array folds host states near the conduction edge onto each other, and the dopant's self-consistent potential mixes them. The scattering potential is the root-mean-square matrix element between those that first become nearly level, about 0.65 eV from the edge and 0.40 Å⁻¹ apart, times the cell's volume. Where a second band is nearly level at the same wavevector, the mean includes the element with it too, which may be zero by symmetry. In the Born approximation the rate of scattering between them goes as its square. It isn't a mobility, and says nothing of scattering between other states. It's left out where the dopant mixes them strongly with further levels.", "known_error": "The masses missed our check against measured plasma energies: for 10 pairs of host and dopant, HSE06's median error was 32%, and the meta-GGAs' 19 to 34%. In HSE06, Mo in In₂O₃ got no mass, and counts as a miss. P in Ge was within 1%, Sn in In₂O₃ about 10% too light, C in GaAs 45% too heavy, and Nb in SrTiO₃ 65% too light. Two labs' masses for Al in ZnO themselves differ by a factor of 1.8. The rise of the absorption edge, or of the Fermi level over the valence edge, missed our check: for 10 donors in oxides and GaN, HSE06's was always above the measured one, by a median of 0.24 eV, or 82%, and the meta-GGAs' by 0.23 to 0.29 eV. It had the right order in 39 of the 41 pairs of one lab's samples that differ by over 0.05 eV. The gap's narrowing by carriers missed our check: for Si in β-Ga₂O₃ and Zn in GaAs, HSE06 gave only about 12% of that inferred from measurements, and the meta-GGAs about 5%. In our tests on F in ZnO and Al in Si, a cutoff of 620 eV with finer grids moved the meta-GGAs' change of gap, Fermi level and mass by at most 1%. For Al in 54 atoms of Si, a finer k-mesh moved HSE06's by 3%, 1% and under 1%. The array's shape matters. For 147 dopants in two shapes of cell, scaled to one concentration, r²SCAN's change of gap differed by a median of 0.012 eV (28% of it), and for one in ten by over 0.04 eV, or more than its own size. Between two shapes of cell, for 120 donors and acceptors in r²SCAN, the dopant's effect on the Fermi level differed by a median of 0.006 eV (2% of its depth), and for one in ten by over 0.04 eV (9%). Its effect on the mass differed by under 4% of the mass for nine in ten.", "r²SCAN, a meta-GGA": {"k_mesh": "3×3×3, through Γ", "spin": "It was run without spin.", "outcome": "Each dopant gives 1 free electron to the host's conduction band, or 6.1×10²⁰ cm⁻³.", "undoped_gap_eV": 2.326, "gap_change_eV": -0.032, "conduction_edge": {"shift_eV": -0.063, "weight_kept_percent": 99, "on_the_dopant_percent": 1.2}, "valence_edge": {"shift_eV": -0.031, "weight_kept_percent": 99, "on_the_dopant_percent": 0.1, "split_between": [{"shift_eV": -0.344, "weight_percent": 7}, {"shift_eV": -0.006, "weight_percent": 92}]}, "free_electrons": {"with_the_dopant": {"fermi_level_above_the_conduction_edge_eV": 0.964, "fermi_level_above_the_valence_edge_eV": 3.259, "absorption_edge's_rise_eV": 1.05, "optical_mass_in_electron_masses": 0.37, "unscreened_plasma_energy_eV": 1.51}, "undoped_in_a_uniform_background": {"gap_change_eV": -0.012, "fermi_level_above_the_conduction_edge_eV": 0.97, "absorption_edge's_rise_eV": 1.076, "optical_mass_in_electron_masses": 0.369, "unscreened_plasma_energy_eV": 1.51}, "undoped_with_rigid_bands": {"fermi_level_above_the_conduction_edge_eV": 0.968, "absorption_edge's_rise_eV": 1.086, "optical_mass_in_electron_masses": 0.37, "optical_mass_by_axis": {"across c": 0.385, "along c": 0.343}, "unscreened_plasma_energy_eV": 1.51, "states_at_the_fermi_level_per_eV_cm3": 1.3e+21}, "rigid_bands'_change_with_spin_orbit_coupling": {"fermi_level's_depth_eV": 0.0, "optical_mass_percent": 0}}, "band_at_the_fermi_surface": {"slope_over_the_undoped_band's": 1.0, "with_only_the_seven_nearest_put_down_to_the_array": 1.0, "with_the_array's_own_slowing": 0.99, "weight_kept_percent": 98, "on_the_dopant_percent": 1.4, "mostly_in_its_shell": "s", "on_the_replaced_atom_when_undoped_percent": 0.5}, "scattering_potential_for_electrons_eV_ang3": 100.0}, "TASK, a meta-GGA made for band gaps": {"k_mesh": "3×3×3, through Γ", "spin": "It was run without spin.", "outcome": "Each dopant gives 1 free electron to the host's conduction band, or 6.1×10²⁰ cm⁻³.", "undoped_gap_eV": 2.982, "gap_change_eV": -0.047, "conduction_edge": {"shift_eV": -0.078, "weight_kept_percent": 99, "on_the_dopant_percent": 1.3}, "valence_edge": {"shift_eV": -0.031, "weight_kept_percent": 99, "on_the_dopant_percent": 0.1, "split_between": [{"shift_eV": -0.355, "weight_percent": 7}, {"shift_eV": -0.005, "weight_percent": 92}]}, "free_electrons": {"with_the_dopant": {"fermi_level_above_the_conduction_edge_eV": 0.94, "fermi_level_above_the_valence_edge_eV": 3.875, "absorption_edge's_rise_eV": 1.014, "optical_mass_in_electron_masses": 0.363, "unscreened_plasma_energy_eV": 1.52}, "undoped_in_a_uniform_background": {"gap_change_eV": -0.024, "fermi_level_above_the_conduction_edge_eV": 0.947, "absorption_edge's_rise_eV": 1.043, "optical_mass_in_electron_masses": 0.361, "unscreened_plasma_energy_eV": 1.53}, "undoped_with_rigid_bands": {"fermi_level_above_the_conduction_edge_eV": 0.943, "absorption_edge's_rise_eV": 1.064, "optical_mass_in_electron_masses": 0.362, "optical_mass_by_axis": {"across c": 0.379, "along c": 0.333}, "unscreened_plasma_energy_eV": 1.52, "states_at_the_fermi_level_per_eV_cm3": 1.3e+21}}, "band_at_the_fermi_surface": {"slope_over_the_undoped_band's": 1.0, "with_only_the_seven_nearest_put_down_to_the_array": 1.0, "with_the_array's_own_slowing": 0.99, "weight_kept_percent": 97, "on_the_dopant_percent": 1.7, "mostly_in_its_shell": "s", "on_the_replaced_atom_when_undoped_percent": 0.5}, "scattering_potential_for_electrons_eV_ang3": 120.0}, "LAK, a meta-GGA made for gaps and bonding": {"k_mesh": "3×3×3, through Γ", "spin": "It was run without spin.", "outcome": "Each dopant gives 1 free electron to the host's conduction band, or 6.1×10²⁰ cm⁻³.", "undoped_gap_eV": 2.699, "gap_change_eV": -0.034, "conduction_edge": {"shift_eV": -0.064, "weight_kept_percent": 99, "on_the_dopant_percent": 1.3}, "valence_edge": {"shift_eV": -0.03, "weight_kept_percent": 99, "on_the_dopant_percent": 0.1, "split_between": [{"shift_eV": -0.342, "weight_percent": 8}, {"shift_eV": -0.004, "weight_percent": 91}]}, "free_electrons": {"with_the_dopant": {"fermi_level_above_the_conduction_edge_eV": 0.925, "fermi_level_above_the_valence_edge_eV": 3.591, "absorption_edge's_rise_eV": 1.008, "optical_mass_in_electron_masses": 0.373, "unscreened_plasma_energy_eV": 1.5}, "undoped_in_a_uniform_background": {"gap_change_eV": -0.01, "fermi_level_above_the_conduction_edge_eV": 0.931, "absorption_edge's_rise_eV": 1.037, "optical_mass_in_electron_masses": 0.372, "unscreened_plasma_energy_eV": 1.5}, "undoped_with_rigid_bands": {"fermi_level_above_the_conduction_edge_eV": 0.929, "absorption_edge's_rise_eV": 1.046, "optical_mass_in_electron_masses": 0.373, "optical_mass_by_axis": {"across c": 0.387, "along c": 0.346}, "unscreened_plasma_energy_eV": 1.5, "states_at_the_fermi_level_per_eV_cm3": 1.3e+21}}, "band_at_the_fermi_surface": {"slope_over_the_undoped_band's": 1.0, "with_only_the_seven_nearest_put_down_to_the_array": 1.0, "with_the_array's_own_slowing": 0.99, "weight_kept_percent": 98, "on_the_dopant_percent": 1.5, "mostly_in_its_shell": "s", "on_the_replaced_atom_when_undoped_percent": 0.5}, "scattering_potential_for_electrons_eV_ang3": 110.0}, "no_result": {"HSE06": "It wasn't run in this cell."}, "agreement": "The methods agree on the number of free carriers. At the undoped lattice the gap narrows in r²SCAN, TASK and LAK. Against the rigid bands', the optical mass changes by no more than 8% in r²SCAN, TASK and LAK."}, "run_times": ["PBEsol relaxation of a doped cell in VASP, 6 runs (72 atoms): 195 to 333 s each on 8 vCPUs (AMD EPYC, Intel Xeon).", "r²SCAN relaxation of a doped cell in VASP, 4 runs (72 to 144 atoms): 1,233 to 5,583 s each on 32 vCPUs (AMD EPYC, Intel Xeon).", "r²SCAN bands of the doped cell in VASP (144 atoms): 2,878 s on 32 vCPUs (AMD EPYC).", "r²SCAN bands of the undoped cell in VASP (144 atoms): 2,691 s on 32 vCPUs (AMD EPYC).", "r²SCAN bands of the undoped cell with carriers in a uniform background in VASP (144 atoms): 1,596 s on 32 vCPUs (Intel Xeon).", "TASK bands of the doped cell in VASP (144 atoms): 3,712 s on 32 vCPUs (AMD EPYC).", "TASK bands of the undoped cell in VASP (144 atoms): 1,520 s on 32 vCPUs (AMD EPYC).", "TASK bands of the undoped cell with carriers in a uniform background in VASP (144 atoms): 2,901 s on 32 vCPUs (AMD EPYC).", "LAK bands of the doped cell in VASP (144 atoms): 2,329 s on 32 vCPUs (AMD EPYC).", "LAK bands of the undoped cell in VASP (144 atoms): 2,446 s on 32 vCPUs (AMD EPYC).", "LAK bands of the undoped cell with carriers in a uniform background in VASP (144 atoms): 2,243 s on 32 vCPUs (AMD EPYC).", "r²SCAN stress of the doped cell in VASP (144 atoms): 5,831 s on 32 vCPUs (Intel Xeon).", "r²SCAN stress of the undoped cell in VASP (144 atoms): 1,853 s on 32 vCPUs (AMD EPYC)."]}